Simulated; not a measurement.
{"material": "amorphous Si₈₂P₁₈ oxide", "family": "silicate glasses and oxynitrides", "design": {"base": "Si", "second": "P", "second_percent": 18, "third": null, "third_percent": 0, "fourth": null, "fourth_percent": 0, "nitrogen": 0}, "nominal_atomic_percent": {"O": 67.64, "P": 5.83, "Si": 26.54}, "method": "One cell of this glass, which learned potentials quenched from the melt and DFT then relaxed. One cell's values scatter about the glass's. Springs kept the hot anions from pairing. So fast a quench leaves more disorder than a real glass has, and the composition may really crystallise or unmix. VASP then calculated the cells in r²SCAN+rVV10 at one k-point, without spin. A learned potential proposes how the ions follow a strain or a field, and directions in which it slides are pinned. That can leave one cell's modulus a fifth too high. The moduli are Voigt's averages, an upper bound. Neighbours are counted within 1.32 times the cation's usual distance to its three nearest anions, and their means are over the cations. The mean bond length averages each kind of bond's median. The formation energy is from the elements' crystals and molecules, with no correction. The electrons' responses are plain r²SCAN's. The spectrum is of independent electrons on a finer mesh, with the empty bands raised by HSE06's shift. Tauc's line is fitted where α is 30,000 to 200,000 per cm, and no gap is given where it ends well below the cells' lowest transitions. The index is at 633 nm, from ε∞ in a finite field, with that spectrum's dispersion.", "check_against_measurements": {"summary": "Against measurements on dense films and bulk glasses of oxides and oxynitrides, this method's mean error, and its root-mean-square error in a change, were: density 1% low and 5% (45 cases); Young's modulus 18% low and 21% (29 cases); index 1% high and 3% (34 cases); dielectric constant κ 3% low and 37% (76 cases); Tauc gap 13% low and 23% (31 cases, and 1 with no value). Over amorphous materials of all sorts, they were 1% high and 2% for 50 bond lengths, and 1% high and 13% for 53 coordination numbers. No formation energy or thermal conductivity was compared.", "properties": {"density": {"bar": "met", "least_change_taken_as_resolved": "12%"}, "Young's modulus": {"bar": "missed, with an error in a change of 21% (23% among films), against a bar of 11% and 64% for predicting no change", "least_change_taken_as_resolved": "26%"}, "refractive index": {"bar": "missed, with an error in a change of 4.1% among films, against a bar of 3.5% and 19% for predicting no change", "least_change_taken_as_resolved": "7%"}, "dielectric constant κ": {"bar": "missed, with an error in a change of 37% (45% among films), against a bar of 15% and 90% for predicting no change", "least_change_taken_as_resolved": "57%"}, "Tauc gap": {"bar": "missed, with an error in a change of 23%, against a bar of 9% and 39% for predicting no change", "least_change_taken_as_resolved": "26%"}, "mean bond length": {"bar": "missed, with an error in a change of 2.7% among films, against a bar of 2% and 22% for predicting no change", "least_change_taken_as_resolved": "4%"}, "mean coordination number": {"bar": "missed, with an error in a change of 13% (15% among films), against a bar of 10% and 69% for predicting no change", "least_change_taken_as_resolved": "17%"}}}, "atoms_in_the_cell": {"O": 69, "P": 6, "Si": 27}, "density_g_per_cm3": 2.313, "youngs_modulus_gpa": 58.054, "mean_coordination": 4.03, "mean_bond_length_angstrom": 1.611, "formation_energy_ev_per_atom": -2.81, "static_dielectric_constant": 4.002, "refractive_index": 1.479, "tauc_gap_ev": 7.869, "bulk_modulus_gpa": 40.179, "shear_modulus_gpa": 23.052, "electronic_dielectric_constant": 2.165, "hse06_gap_between_levels_at_gamma_ev": 6.233, "failures": [], "structure_from_the_learned_potential": {"cubic_cell_side_angstrom": 11.384, "positions_angstrom": {"O": [[2.06, 1.958, 5.364], [5.611, 3.338, 3.232], [11.353, 5.547, 4.929], [10.749, 1.696, 1.159], [4.121, 9.75, 0.751], [7.127, 4.374, 8.651], [7.313, 10.914, 8.271], [1.982, 8.63, 10.235], [10.233, 5.419, 7.364], [3.213, 5.042, 1.137], [4.314, 2.572, 0.826], [11.157, 0.636, 5.808], [10.406, 3.49, 3.64], [0.139, 9.177, 6.446], [2.243, 2.508, 8.085], [2.449, 4.431, 6.403], [0.971, 5.101, 2.564], [5.533, 8.506, 7.476], [0.119, 2.978, 6.741], [0.539, 7.089, 8.195], [5.477, 10.908, 2.571], [8.969, 0.613, 6.99], [4.109, 6.618, 6.144], [2.875, 3.738, 10.296], [0.843, 4.654, 8.799], [9.72, 7.416, 5.54], [8.729, 0.353, 0.355], [0.895, 0.06, 3.635], [9.872, 10.142, 8.952], [2.552, 9.076, 7.754], [3.25, 4.532, 3.638], [11.102, 11.35, 10.86], [8.867, 9.481, 6.593], [2.131, 10.819, 5.881], [3.405, 9.553, 3.117], [1.127, 10.683, 8.864], [8.82, 3.69, 10.461], [10.194, 9.732, 4.25], [5.434, 5.888, 3.428], [10.544, 10.685, 1.802], [5.409, 8.348, 2.334], [6.111, 7.921, 4.872], [0.6, 2.523, 10.28], [2.711, 7.039, 2.857], [8.019, 1.846, 8.859], [7.835, 8.506, 8.819], [2.225, 8.348, 5.126], [4.581, 4.898, 8.064], [6.492, 1.518, 6.852], [6.012, 6.718, 9.388], [9.874, 5.866, 2.75], [7.592, 4.422, 2.09], [10.863, 4.257, 0.484], [10.842, 1.201, 8.387], [8.814, 4.962, 5.134], [6.791, 2.044, 1.573], [7.946, 2.665, 3.769], [5.391, 0.402, 11.08], [9.297, 2.629, 6.009], [6.561, 6.216, 6.891], [7.577, 7.041, 2.658], [6.3, 2.827, 10.573], [10.308, 5.85, 9.767], [8.779, 5.961, 0.442], [3.455, 10.591, 9.641], [4.931, 4.236, 5.562], [1.727, 2.894, 1.161], [0.868, 8.934, 2.888], [5.653, 9.269, 10.079]], "P": [[4.672, 9.746, 2.225], [10.15, 0.309, 0.669], [11.251, 5.842, 8.506], [7.004, 3.104, 2.648], [7.597, 0.947, 7.61], [2.238, 9.632, 9.212]], "Si": [[6.145, 7.331, 3.363], [5.671, 1.865, 0.303], [7.548, 3.173, 9.62], [11.016, 11.234, 9.221], [1.233, 0.564, 5.154], [0.276, 2.834, 0.448], [4.805, 4.529, 4.006], [3.07, 3.55, 0.501], [6.241, 8.28, 8.955], [4.675, 10.366, 10.716], [1.709, 2.977, 6.598], [2.273, 8.443, 3.513], [8.46, 5.869, 2.016], [10.014, 5.877, 5.806], [8.531, 9.802, 8.135], [11.042, 4.984, 3.442], [9.696, 4.938, 10.958], [10.099, 8.986, 5.7], [1.743, 9.319, 6.343], [11.301, 10.225, 3.169], [10.387, 1.653, 6.826], [1.642, 3.323, 9.332], [9.141, 3.415, 4.682], [2.527, 5.476, 2.54], [6.079, 5.515, 8.293], [5.564, 7.377, 6.309], [3.932, 5.04, 6.584]]}}, "structure_relaxed_by_dft": {"cubic_cell_side_angstrom": 11.37, "positions_angstrom": {"O": [[2.062, 1.956, 5.345], [5.605, 3.348, 3.215], [11.336, 5.527, 4.923], [10.72, 1.695, 1.155], [4.107, 9.741, 0.762], [7.142, 4.366, 8.645], [7.308, 10.899, 8.261], [1.946, 8.629, 10.23], [10.215, 5.396, 7.353], [3.222, 5.038, 1.131], [4.31, 2.563, 0.826], [11.151, 0.628, 5.803], [10.39, 3.481, 3.624], [0.137, 9.161, 6.435], [2.237, 2.504, 8.073], [2.453, 4.428, 6.396], [0.971, 5.111, 2.55], [5.534, 8.497, 7.488], [0.121, 2.976, 6.728], [0.494, 7.096, 8.19], [5.454, 10.935, 2.559], [8.957, 0.608, 6.973], [4.114, 6.614, 6.145], [2.872, 3.729, 10.283], [0.856, 4.671, 8.774], [9.705, 7.399, 5.527], [8.716, 0.338, 0.345], [0.888, 0.061, 3.62], [9.869, 10.129, 8.941], [2.54, 9.055, 7.753], [3.237, 4.522, 3.631], [11.092, 11.344, 10.849], [8.854, 9.46, 6.588], [2.127, 10.795, 5.87], [3.4, 9.56, 3.121], [1.133, 10.677, 8.852], [8.815, 3.659, 10.468], [10.175, 9.715, 4.237], [5.414, 5.9, 3.423], [10.533, 10.668, 1.786], [5.409, 8.374, 2.347], [6.111, 7.924, 4.877], [0.577, 2.545, 10.262], [2.729, 7.036, 2.851], [8.014, 1.839, 8.836], [7.838, 8.486, 8.824], [2.229, 8.322, 5.119], [4.589, 4.879, 8.057], [6.487, 1.506, 6.835], [6.01, 6.698, 9.393], [9.859, 5.863, 2.741], [7.584, 4.421, 2.09], [10.84, 4.26, 0.51], [10.818, 1.21, 8.382], [8.79, 4.953, 5.115], [6.793, 2.05, 1.566], [7.927, 2.658, 3.759], [5.386, 0.393, 11.07], [9.288, 2.629, 6.003], [6.568, 6.211, 6.891], [7.565, 7.042, 2.662], [6.287, 2.817, 10.554], [10.289, 5.812, 9.75], [8.75, 5.96, 0.429], [3.458, 10.55, 9.625], [4.937, 4.234, 5.552], [1.723, 2.886, 1.162], [0.867, 8.916, 2.879], [5.659, 9.246, 10.092]], "P": [[4.662, 9.76, 2.232], [10.134, 0.309, 0.664], [11.224, 5.832, 8.493], [6.994, 3.108, 2.64], [7.589, 0.94, 7.595], [2.228, 9.615, 9.203]], "Si": [[6.135, 7.34, 3.363], [5.666, 1.856, 0.306], [7.545, 3.157, 9.614], [11.01, 11.226, 9.211], [1.241, 0.56, 5.138], [0.267, 2.838, 0.453], [4.795, 4.532, 3.996], [3.068, 3.545, 0.502], [6.243, 8.26, 8.964], [4.672, 10.343, 10.712], [1.713, 2.974, 6.58], [2.277, 8.434, 3.505], [8.445, 5.875, 2.009], [9.995, 5.86, 5.796], [8.525, 9.782, 8.131], [11.029, 4.978, 3.427], [9.676, 4.924, 10.956], [10.084, 8.968, 5.688], [1.743, 9.294, 6.335], [11.283, 10.208, 3.154], [10.376, 1.649, 6.814], [1.636, 3.331, 9.316], [9.124, 3.405, 4.669], [2.528, 5.477, 2.529], [6.085, 5.499, 8.292], [5.568, 7.375, 6.311], [3.936, 5.033, 6.58]]}}, "run_times": ["melt and quench on the learned potential PET-MAD-S 1.6, 6 runs (102 atoms): 7,187 to 7,778 s each on 4 vCPUs (AMD EPYC).", "r²SCAN+rVV10 relaxation in VASP, 6 runs (102 atoms): 231 to 1,124 s each on 16 vCPUs (AMD EPYC, Intel Xeon).", "r²SCAN response to a field in VASP, 4 runs (102 atoms): 877 to 1,546 s each on 16 vCPUs (AMD EPYC, Intel Xeon).", "r²SCAN+rVV10 force constants in VASP, 4 runs (102 atoms): 403 to 863 s each on 16 vCPUs (AMD EPYC, Intel Xeon).", "r²SCAN+rVV10 elastic constants in VASP, 6 runs (102 atoms): 722 to 1,436 s each on 16 vCPUs (AMD EPYC, Intel Xeon).", "HSE06 levels in VASP, 4 runs (102 atoms): 115 to 156 s each on 16 vCPUs (AMD EPYC, Intel Xeon).", "r²SCAN optical spectrum in VASP, 4 runs (102 atoms): 301 to 840 s each on 16 vCPUs (AMD EPYC, Intel Xeon).", "r²SCAN response to a field in VASP (again, by damped steps, as the Born charges had missed their sum rule), 2 runs (102 atoms): 1,224 to 1,338 s each on 16 vCPUs (Intel Xeon)."]}